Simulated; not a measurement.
{"formula": "Sr2AuGeSi2", "space_group": "Fmmm", "property": "relaxed structure and formation energy", "method": {"name": "r²SCAN", "program": "our DFT code", "known_error": "On alloys and other crystals with few anions or none in our tests, it missed measured formation enthalpies by 0.05 eV per atom and volumes by 1.5% on average. Its competing phases and elements may have used one too. Put on one zero, their energies agreed within 0.13 meV per atom in nine of ten, but about one magnetic run in fifty ended in another state."}, "notes": ["A learned potential took the relaxation's first steps, and DFT finished it. No distortion of lower symmetry was looked for, except any that an order of spins or orbitals brings, so the crystal may be unstable against one.", "The values with spin–orbit coupling rest on a further run, with no atom moved. All the others leave it out. In our tests on six compounds, our DFT code and VASP differed by 0.01 eV per atom on average in the coupling's effect on the formation energy.", "The hull is built from a list of measured and predicted phases of these elements, in the same method. Most of those were relaxed by a learned potential and then loosely by DFT, which in a few left the potential's cell as it was.", "In our tests the cohesive energies of 22 transition metals missed by 0.4 eV per atom on average, and a compound carries its elements' errors in proportion.", "The states at the Fermi level are averaged over about 0.1 eV.", "A label such as Sr1 counts that element's sites, in the structure's order.", "The formation energy is relative to fcc Sr (ferromagnetic in r²SCAN, unlike the real metal; the moments lower that metal by about 8 meV per Sr atom), fcc Au, diamond Ge and diamond Si.", "Our list of phases has no other structure of this formula, so none was compared."], "values": {"formation_energy_eV_per_atom": -0.703, "energy_above_hull_meV_per_atom": 0, "cohesive_energy_eV_per_atom": 4.07, "band_gap_eV": 0.0, "states_at_fermi_level_per_eV_per_atom": 0.11, "unenhanced_sommerfeld_coefficient_mJ_per_K2_per_mol_of_atoms": 0.27, "density_g_per_cm3": 5.77, "volume_Å3_per_atom": 24.04, "magnetic_order": "none", "formation_energy_with_spin_orbit_eV_per_atom": -0.714, "band_gap_with_spin_orbit_eV": 0.0, "states_at_fermi_level_with_spin_orbit_per_eV_per_atom": 0.12, "dimensions_of_bonding": 3, "is_polar": false, "nearest_neighbours_Å": {"Si–Si": 2.35, "Au–Si": 2.43, "Ge–Si": 2.43, "Sr–Ge": 3.32}, "neighbours": {"Sr1": "4 Ge at 3.39 Å, 4 Au at 3.40 Å and 4 Si at 3.40 Å", "Sr2": "2 Ge at 3.32 Å, 8 Si (4 at 3.33 and 4 at 3.39 Å) and 2 Au at 3.34 Å", "Au": "2 Si at 2.43 Å, 1 Ge at 2.57 Å and 6 Sr (2 at 3.34 and 4 at 3.40 Å)", "Ge": "2 Si at 2.43 Å, 1 Au at 2.57 Å and 6 Sr (2 at 3.32 and 4 at 3.39 Å)", "Si": "1 Si at 2.35 Å, 1 Ge at 2.43 Å, 1 Au at 2.43 Å and 6 Sr (2 at 3.33, 2 at 3.39 and 2 at 3.40 Å)"}, "lowest_mixture_of_other_formulas": [{"formula": "Sr2AuSi3", "space_group": "Fmmm", "share_of_atoms": 0.667, "formation_energy_eV_per_atom": -0.692, "structure_is_from": "OQMD"}, {"formula": "Sr2AuGe3", "space_group": "Fmmm", "share_of_atoms": 0.333, "formation_energy_eV_per_atom": -0.722, "structure_is_from": "OQMD"}], "energy_above_that_mixture_meV_per_atom": -1}, "structure": {"cell": {"a": 8.455, "b": 9.328, "c": 14.628}, "sites": [["Sr", "8f", 0.25, 0.25, 0.25], ["Sr", "8h", 0, 0.2466, 0], ["Au", "8i", 0, 0, 0.3388], ["Ge", "8i", 0, 0, 0.1634], ["Si", "16n", 0.2486, 0, 0.0804]], "relaxed_in": "r²SCAN", "before_relaxation": {"source": "a calculated one from the Open Quantum Materials Database", "space_group": "Fmmm", "cell": {"a": 8.513, "b": 9.329, "c": 14.743}, "sites": [["Sr", "8f", 0.25, 0.25, 0.25], ["Sr", "8h", 0, 0.2473, 0], ["Au", "8i", 0, 0, 0.3371], ["Ge", "8i", 0, 0, 0.1623], ["Si", "16n", 0.249, 0, 0.0802]]}}, "notes_on_the_results": {"notes": ["No moments survive from a start with parallel spins.", "Its electrons could fill whole bands, but these overlap the next by at least 1.15 eV."]}, "run_times": {"relaxation_and_ground_state": ["The learned potential PET-MAD, first guess at the structure, which DFT may not use (12 atoms): 17 s on 4 vCPUs (AMD EPYC).", "Our DFT code, r²SCAN single point, 3 runs (12 atoms): from 11 s (32 k-points, spin-polarised) to 23 s (128 k-points, spin-polarised, light settings) on 4 vCPUs (AMD EPYC), summing to 46 s.", "Our DFT code, r²SCAN single point (12 atoms, 360 k-points): 11 s on 16 vCPUs (AMD EPYC).", "Our DFT code, r²SCAN relaxation (12 atoms, 147 k-points, 5 steps): 11 s on 16 vCPUs (AMD EPYC).", "Our DFT code, r²SCAN single point with band energies (12 atoms, 189 k-points, bands at 137 k-points): 15 s on 16 vCPUs (AMD EPYC).", "Our DFT code, r²SCAN single point with density of states (12 atoms, 75 k-points, 600-point k-mesh for the density of states): 10 s on 16 vCPUs (AMD EPYC).", "Our DFT code, r²SCAN+SOC single point with density of states (12 atoms, 75 k-points, 600-point k-mesh for the density of states): 38 s on 16 vCPUs (AMD EPYC).", "Together these used 27 vCPU-minutes."]}}